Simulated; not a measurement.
{"formula": "Ti6Ir5Ga", "space_group": "C2/m", "property": "magnetic moments under pressure", "method": {"name": "r²SCAN, from cells of slightly less and more volume with the shape and atoms relaxed, at 0 K", "program": "dft", "known_error": "In our tests of r²SCAN on three strongly magnetic metals, the net moment's fall with pressure was within 12% of the measured one in two of them, but three times too small in YFe₂, and in 29 crystals whose d ln m/d ln V was 1 or more, another meta-GGA found no magnetic order in half, and typically differed by a factor of two in the rest."}, "notes": ["The values leave out spin–orbit coupling.", "The remaining notes are on the crystal's structure and ground state.", "r²SCAN can give a metal moments that are too large, or that the real one lacks, and can choose the wrong order."], "values": {"log_moment_slope_with_log_volume": 1.05, "hydrostatic_bulk_modulus_GPa": 215}, "structure": {"cell": {"a": 13.7, "b": 5.934, "c": 4.528, "beta": 101.92}, "sites": [["Ti", "4g", 0, 0.2495, 0], ["Ti", "8j", 0.1759, 0.248, 0.6334], ["Ir", "2c", 0, 0, 0.5], ["Ir", "4i", 0.158, 0, 0.117], ["Ir", "4i", 0.3443, 0, 0.8926], ["Ga", "2d", 0, 0.5, 0.5]], "relaxed_in": "r²SCAN", "starting_structure": "a calculated one from the Alexandria database"}, "ground_state": {"method": "r²SCAN", "program": "dft", "energy_above_hull_meV_per_atom": 10, "magnetic_order": "antiferromagnetic"}, "notes_on_the_results": {"notes": ["With 2% less and more volume (steps of 0.02 in ln V), and the shape and atoms relaxed, in the same magnetic order, the pressure changes by +4.50 and −4.11 GPa, which is a bulk modulus of 215 GPa. Each 1% of volume changes a by 0.37%, b by 0.34% and c by 0.32%, and the angles too.", "The integral of the spin density's size, which is 0.20 μB per atom, changes by −2.14% when squeezed and by +2.05% when stretched, so d ln m/d ln V is 1.05."]}, "run_times": {"this_property": ["r²SCAN relaxation in a fixed cell, 7 runs (24 atoms, 288 k-points, spin-polarised): from 66 s (3 steps) to 6.6 min (4 steps) on 16 vCPUs, summing to 18 min."]}}